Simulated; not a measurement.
{"formula": "Na2CeCrF8", "space_group": "P-1", "property": "effective masses", "method": {"name": "r²SCAN+U without spin–orbit coupling or phonons, as the bare bands' conductivity masses, averaged over each edge's carriers at 300 K", "program": "The DFT code and BoltzTraP2 26.3.1"}, "notes": ["A carrier's mass is the harmonic mean over directions.", "The distance to the next band is the least at one k-point, among the states within 0.1 eV of the edge.", "A density-of-states mass is that of one band with both spins which would hold as many carriers.", "The moments are held in their order, which a real crystal may have lost at 300 K. Another order, even of nearly the same energy, can halve or double a heavy mass.", "Values are capped at 50 mₑ. A heavier mass is only rough, and the interpolation's noise can make it far too light.", "These masses can depend strongly on the U, and with the same U two codes differed by a quarter in one of our tests. Real carriers in such a crystal may hop as small polarons, which are left out.", "Coordinates of k are in the reciprocal axes of the conventional cell.", "The remaining notes are on the crystal's structure and ground state.", "In our tests on five chlorides and bromides, the gap in r²SCAN with a U was up to 1.5 eV too narrow. We have tested no fluoride, whose gap may be several eV too narrow.", "r²SCAN+U can choose the wrong magnetic order, or give one to a crystal that really has none."], "caution": "Some of these results are doubtful; see the notes after them.", "structure": {"cell": {"a": 4.501, "b": 6.142, "c": 6.911, "alpha": 75.64, "beta": 64.14, "gamma": 76.68}, "sites": [["Na", "2i", 0.3793, 0.4476, 0.2995], ["Ce", "1a", 0, 0, 0], ["Cr", "1b", 0, 0, 0.5], ["F", "2i", 0.2267, 0.126, 0.6131], ["F", "2i", 0.3327, 0.0369, 0.2017], ["F", "2i", 0.1855, 0.692, 0.5629], ["F", "2i", 0.2101, 0.6383, 0.0229]], "relaxed_in": "r²SCAN+U (U = 1 eV on Ce and 1 eV on Cr)", "starting_structure": "a calculated one from the Alexandria database"}, "values": {"electron_mass_mₑ": 4.0, "electron_masses_by_direction_mₑ": {"at 5° from [10−1]": 1.5, "at 18° from a": 17, "at 4° from the normal to the ac plane": "over 50"}, "electron_density_of_states_mass_mₑ": 4.3, "effective_density_of_conduction_states_at_300_K_per_cm3": 2.2e+20, "conduction_bottom_at": "Γ", "distance_to_the_next_conduction_band_of_its_spin_eV": 0.31, "distance_to_the_conduction_bottom_of_the_other_spin_eV": 0.9, "hole_mass_mₑ": "over 50", "hole_masses_by_direction_mₑ": {"at 7° from [10−1]": "over 50", "at 20° from [101]": "over 50", "at 4° from the normal to the ac plane": "over 50"}, "hole_density_of_states_mass_mₑ": 33, "effective_density_of_valence_states_at_300_K_per_cm3": 4.8e+21, "valence_top_at": "zone-boundary point k = (0.5, 0.5, 0.5)", "distance_to_the_next_valence_band_of_its_spin_eV": 2.26, "distance_to_the_valence_top_of_the_other_spin_eV": "over 3"}, "ground_state": {"method": "r²SCAN+U", "program": "dft", "energy_above_hull_meV_per_atom": 110, "magnetic_order": "ferromagnetic", "kind_of_order_is_decided_in_this_method": false}, "notes_on_the_results": {"notes": ["Electrons, whose edge lies at Γ: 1.50 mₑ at 5° from [10−1], 16.9 at 18° from a and 54 at 4° from the normal to the ac plane, with a harmonic mean of 4.02. Their density-of-states mass, that of one band with both spins which would hold as many carriers as all their valleys do, is 4.29 mₑ. At the edge's own wavevector, the next band of its spin lies 0.52 eV higher. Among the states within 0.1 eV of the edge, that vertical distance falls to about 0.31 eV. The other spin's edge lies about 0.90 eV higher.", "The valence band comes within 0.02 eV of its top at Γ too.", "Holes, whose edge lies at the zone-boundary point k = (0.5, 0.5, 0.5): 750 mₑ at 7° from [10−1], 2900 at 20° from [101] and 14000 at 4° from the normal to the ac plane, with a harmonic mean of 1700. Their band comes within 0.02 eV of that edge at Γ, where the gap counts as direct. Their density-of-states mass, that of one band with both spins which would hold as many carriers as all their valleys do, is 33.0 mₑ. At the edge's own wavevector, the next band of its spin lies 2.34 eV lower. Among the states within 0.1 eV of the edge, that vertical distance falls to about 2.26 eV. The other spin's edge lies about 3.68 eV lower.", "The gap of these bands, 1.59 eV, is well under HSE06's, 3.53, but HSE06 can overstate the gaps of such compounds, so either may be the nearer.", "The conduction band may be cerium's 4f, which r²SCAN misplaces.", "The remaining notes are on the crystal's structure and ground state.", "The crystal's relaxation moved far from the starting structure.", "The magnetic order is undecided, since the lowest states are too close to rank with confidence.", "The gap depends on the order: in r²SCAN+U and on the same k-points, another state, with opposed spins and no net moment, has a gap that is 0.06 eV wider."], "on_the_method": {"known_error": "We have no test on magnets or on bands as narrow as its electrons' and holes', whose masses depend strongly on the functional and the U, and whose real carriers often hop as small polarons."}}, "run_times": {"this_property": ["r²SCAN+U single point with band energies, 5 runs (12 atoms, 280 k-points, spin-polarised): from 53 s (bands at 164 k-points) to 86 s (bands at 320 k-points) on 16 vCPUs, summing to 6.1 min.", "BoltzTraP2, band interpolation and Boltzmann transport (12 atoms, 3 bands, 689 irreducible k-points): 15 s on 4 vCPUs (AMD EPYC).", "Together these used 98 vCPU-minutes."]}}